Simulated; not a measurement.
{"formula": "VFe2Pd5", "space_group": "Pbam", "property": "Bader charges", "method": {"name": "r²SCAN, with Bader's analysis of the density", "program": "our DFT code", "known_error": "In our tests on over 100 crystals, our DFT code's and VASP's mean charges of an element differed by 0.01 e in the median, and by about 0.3 e at most, in perchlorates, where our DFT code's match a calculation with all the electrons."}, "notes": ["Sites are numbered by element in the order of the structure's list, and are given only where an element's atoms differ by 0.05 e or more.", "A Bader charge is not an oxidation state: in a salt it's usually smaller, and in an alloy it also counts how the atoms share the space.", "Our own script averages the atoms' charges, and gives any maximum of the density on a bond between two like atoms of a non-metal or metalloid to those atoms.", "Electrons between the atoms, as in an electride, count as an atom's unless the density has a maximum there.", "The remaining notes are on the crystal's structure and ground state.", "r²SCAN puts the magnetic metals Cr, Fe and Co too low in energy beside many of their compounds, so one that has been made can seem unstable, most of all where that element is among its competing phases.", "r²SCAN can give a metal moments that are too large, or that the real one lacks, and can choose the wrong order."], "structure": {"cell": {"a": 5.435, "b": 10.874, "c": 3.851}, "sites": [["V", "2a", 0, 0, 0], ["Fe", "4h", 0.2438, 0.3739, 0.5], ["Pd", "2c", 0, 0.5, 0], ["Pd", "4g", 0.0121, 0.7548, 0], ["Pd", "4h", 0.2397, 0.1196, 0.5]], "relaxed_in": "r²SCAN", "starting_structure": "a calculated one from the Alexandria database"}, "values": {"mean_charges_e": {"V": 1.13, "Fe": 0.62, "Pd": -0.47}, "charges_of_unlike_sites_e": {"Pd1": -0.5, "Pd2": -0.42, "Pd3": -0.52}, "mean_basin_volumes_Å3": {"V": 10.2, "Fe": 11.3, "Pd": 16.2}}, "ground_state": {"method": "r²SCAN", "program": "our DFT code", "energy_above_hull_meV_per_atom": 21, "magnetic_order": "ferrimagnetic"}, "run_times": {"this_property": ["Our DFT code, r²SCAN single point with Bader charges (16 atoms, 420 k-points, spin-polarised): 2.0 min on 16 vCPUs (Intel Xeon)."]}}